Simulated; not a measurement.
{"formula": "Cu3Zn(P2O7)2", "space_group": "P2_1/c", "property": "electric field gradients and quadrupole couplings", "method": {"name": "r²SCAN+U (U = 3 eV on Cu)", "program": "dft", "known_error": "In our tests on 74 crystals, none a known magnet or with a U, 83 quadrupole couplings lay typically 10% from the measured ones, but small ones can be far off, and in four salts with nearly degenerate d orbitals Fe's Mössbauer splittings were mostly 1.6 to 3 times too large."}, "notes": ["The gradients are for atoms at rest. Vzz is the tensor's principal value of largest size. A coupling is the size of eQVzz/h, for the isotope's tabulated quadrupole moment Q (Stone, IAEA, INDC(NDS)-0833, 2021). A site's number counts its element's sites in the structure's order.", "The gradients are those of the magnetic state, whose order, uneven filling of the orbitals or slight distortion can give a site a gradient or an asymmetry that the structure's symmetry forbids. Where it makes a site's atoms differ, the largest is given. An NQR line leaves out the hyperfine field of that order, which would split it.", "The remaining notes are on the crystal's structure and ground state.", "In our tests on ten oxides and oxychlorides of divalent Cu, the gap in r²SCAN with a U missed measured ones by 0.4 eV on average, and was from 1.0 too narrow to 0.4 too wide.", "r²SCAN+U can choose the wrong magnetic order, or give one to a crystal that really has none."], "caution": "Some of these results are doubtful; see the notes after them.", "values": {"sites": {"Cu1": {"Vzz_1e21_V_per_m2": -17.8, "asymmetry": 0.03, "Vzz_axis": "at 86° to its shortest bond (to O)", "isotope": "63Cu", "quadrupole_coupling_size_MHz": 94.6, "highest_NQR_line_MHz": 47.3}, "Cu2": {"Vzz_1e21_V_per_m2": -19.1, "asymmetry": 0.03, "Vzz_axis": "at 90° to its shortest bond (to O)", "isotope": "63Cu", "quadrupole_coupling_size_MHz": 102, "highest_NQR_line_MHz": 50.9}, "Zn": {"Vzz_1e21_V_per_m2": -16.8, "asymmetry": 0.23, "isotope": "67Zn", "quadrupole_coupling_size_MHz": 49.5, "highest_NQR_line_MHz": 14.7}, "P1": {"Vzz_1e21_V_per_m2": 5.24, "asymmetry": 0.12}, "P2": {"Vzz_1e21_V_per_m2": 6.14, "asymmetry": 0.59}, "O1": {"Vzz_1e21_V_per_m2": 9.18, "asymmetry": 0.91, "isotope": "17O", "quadrupole_coupling_size_MHz": 5.68, "highest_NQR_line_MHz": 1.53}, "O2": {"Vzz_1e21_V_per_m2": -10.6, "asymmetry": 0.91, "isotope": "17O", "quadrupole_coupling_size_MHz": 6.54, "highest_NQR_line_MHz": 1.76}, "O3": {"Vzz_1e21_V_per_m2": 9.43, "asymmetry": 0.82, "isotope": "17O", "quadrupole_coupling_size_MHz": 5.83, "highest_NQR_line_MHz": 1.59}, "O4": {"Vzz_1e21_V_per_m2": 13.5, "asymmetry": 0.44, "isotope": "17O", "quadrupole_coupling_size_MHz": 8.35, "highest_NQR_line_MHz": 2.42}, "O5": {"Vzz_1e21_V_per_m2": 8.93, "asymmetry": 0.74, "isotope": "17O", "quadrupole_coupling_size_MHz": 5.53, "highest_NQR_line_MHz": 1.53}, "O6": {"Vzz_1e21_V_per_m2": 9.57, "asymmetry": 0.32, "isotope": "17O", "quadrupole_coupling_size_MHz": 5.92, "highest_NQR_line_MHz": 1.74}, "O7": {"Vzz_1e21_V_per_m2": 9.16, "asymmetry": 0.75, "isotope": "17O", "quadrupole_coupling_size_MHz": 5.67, "highest_NQR_line_MHz": 1.56}}}, "structure": {"cell": {"a": 7.083, "b": 7.815, "c": 9.255, "beta": 107.2}, "sites": [["Cu", "2a", 0, 0, 0], ["Cu", "4e", 0.1721, 0.1326, 0.5036], ["Zn", "2b", 0.5, 0, 0], ["P", "4e", 0.1165, 0.7142, 0.8015], ["P", "4e", 0.4273, 0.0402, 0.2999], ["O", "4e", 0.0104, 0.5946, 0.8787], ["O", "4e", 0.0257, 0.7104, 0.6277], ["O", "4e", 0.1499, 0.6098, 0.3742], ["O", "4e", 0.3343, 0.6404, 0.8267], ["O", "4e", 0.3457, 0.1794, 0.3788], ["O", "4e", 0.3544, 0.5134, 0.147], ["O", "4e", 0.3551, 0.0719, 0.1265]], "relaxed_in": "r²SCAN+U (U = 3 eV on Cu)", "starting_structure": "a calculated one from the Materials Project"}, "ground_state": {"method": "r²SCAN+U", "program": "dft", "energy_above_hull_meV_per_atom": 52, "magnetic_order": "antiferromagnetic"}, "notes_on_the_results": {"notes": ["By Löwdin's projections, Cu1's d orbitals hold 9.23 electrons, and dxy + dx²−y² − (dxz + dyz)/2 − dz² is −0.70, with z along the axis of Vzz; Cu2's d orbitals hold 9.20 electrons, and dxy + dx²−y² − (dxz + dyz)/2 − dz² is −0.73, with z along the axis of Vzz. These counts move charge from anions to cations, so they compare only between sites with like neighbours, and to about 0.03 electron. A positive imbalance makes Vzz more positive, but uneven p orbitals, which aren't counted, often outweigh it.", "Where the asymmetry is near 1, Vzz's sign and axis say little.", "The remaining notes are on the crystal's structure and ground state.", "In rougher runs, whose k-points may differ, another magnetic order lies only 2.7 meV per Cu above the one that is given, and has a gap in r²SCAN+U that is about 0.4 eV narrower.", "The electrons with a U may settle in several states, and this is the lowest that a search found in this cell."]}, "run_times": {"this_property": ["r²SCAN+U single point with electric field gradients (88 atoms, 48 k-points, spin-polarised): 3.0 min on 16 vCPUs (AMD EPYC).", "r²SCAN+U single point (88 atoms, 48 k-points, spin-polarised): 4.6 min on 16 vCPUs (AMD EPYC).", "Together these used 2.0 vCPU-hours."]}}